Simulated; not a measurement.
{"formula": "ZnS", "space_group": "P3m1", "property": "elastic stiffness", "method": {"name": "r²SCAN, from the stresses under strains of about 1% with the atoms relaxed, at 0 K", "program": "dft", "known_error": "In our tests of r²SCAN on semiconductors and insulators without moments, the bulk modulus was typically 6% from the measured one (167 crystals), and the shear modulus 4%, mostly too high (57)."}, "notes": ["The constants are the independent ones, in Voigt's notation, with x along a and y in the plane of a and b.", "The first three moduli are a polycrystal's, as Hill's means of Reuss's and Voigt's bounds, and they give the sound speeds and the Debye temperature. The hydrostatic bulk modulus is a single crystal's, in the limit of zero pressure. The minimum conductivity is Cahill's estimate of what vibrations alone would carry in the same solid fully disordered, at high temperature, and isn't the crystal's.", "An elastically stable crystal can still have unstable vibrations.", "The remaining notes are on the crystal's structure and ground state.", "The gap in r²SCAN is typically 20 to 30% too narrow, by our tests."], "values": {"bulk_modulus_GPa": 78.5, "shear_modulus_GPa": 35.7, "young_modulus_GPa": 92.9, "poisson_ratio": 0.3, "elastically_stable": true, "elastic_constants_GPa": {"C11": 132, "C12": 57.9, "C13": 45.2, "C33": 147, "C44": 30.8, "C14": -8.0}, "density_g_per_cm3": 4.13, "hydrostatic_bulk_modulus_GPa": 78.5, "bulk_modulus_bounds_GPa": [78.5, 78.5], "shear_modulus_bounds_GPa": [34.2, 37.1], "universal_anisotropy_index": 0.43, "bulk_over_shear_modulus": 2.2, "young_moduli_along_x_y_z_GPa": [97.4, 97.4, 125], "linear_compressibilities_along_x_y_z_per_TPa": [4.28, 4.28, 4.19], "longitudinal_sound_speed_km_per_s": 5.52, "transverse_sound_speed_km_per_s": 2.94, "mean_sound_speed_km_per_s": 3.28, "debye_temperature_K": 363, "minimum_lattice_thermal_conductivity_W_per_m_K": 0.87}, "measured": ["Measured on ZnS (phase not stated): Debye temperature 315 K.", "Measured on ZnS (zincblende, F-43m): Debye temperature 315 K.", "Measured on ZnS (phase not stated): Debye temperature 336 K.", "Measured on ZnS (phase not stated): Poisson's ratio 0.29 (CVD).", "Measured on ZnS (phase not stated): Poisson's ratio 0.29.", "Measured on ZnS (phase not stated): Poisson's ratio 0.31 (ceramic, 293 K, polycrystal average computed from measured single-crystal data).", "Measured on ZnS (phase not stated): Young's modulus 75 GPa (CVD material).", "Measured on ZnS (F-43m): Young's modulus 74 GPa (polycrystal, standard CVD).", "Measured on ZnS (phase not stated): Young's modulus 74.5 GPa (FLIR grade).", "Measured on ZnS (phase not stated): bulk modulus 77 GPa.", "Measured on ZnS (phase not stated): bulk modulus 76.3 GPa.", "Measured on ZnS (sphalerite, F-43m): bulk modulus 77.1 GPa (298 K, adiabatic, from single-crystal constants).", "Measured on ZnS (wurtzite 2H, P63mc): density 4.09 g/cm³ (X-ray density).", "Measured on ZnS (wurtzite, P63mc): density 4 g/cm³.", "Measured on ZnS (phase not stated): density 4.08 g/cm³ (CVD).", "Measured on ZnS (F-43m): longitudinal speed of sound 5.398 km/s (295 K, Voigt-Reuss-Hill average of measured elastic constants).", "Measured on ZnS (sphalerite, F-43m): longitudinal speed of sound 5.38 km/s (isotropic polycrystal average).", "Measured on ZnS (β, F-43m): shear modulus 31.2 GPa.", "Measured on ZnS (sphalerite, F-43m): shear modulus 32.3 GPa (isotropic polycrystal average).", "Measured on ZnS (cubic, F-43m): shear modulus 33 GPa (polycrystal, 293 K, isotropic average from single-crystal data).", "Measured on ZnS (F-43m): transverse speed of sound 2.78 km/s (from the shear modulus and density).", "Measured on ZnS (sphalerite, F-43m): transverse speed of sound 2.56 km/s."], "structure": {"cell": {"a": 3.81, "c": 31.133}, "sites": [["Zn", "1a", 0, 0, 0], ["Zn", "1a", 0, 0, 0.2002], ["Zn", "1a", 0, 0, 0.4004], ["Zn", "1a", 0, 0, 0.7002], ["Zn", "1b", "1/3", "2/3", 0.1001], ["Zn", "1b", "1/3", "2/3", 0.5003], ["Zn", "1b", "1/3", "2/3", 0.8001], ["Zn", "1c", "2/3", "1/3", 0.3003], ["Zn", "1c", "2/3", "1/3", 0.6002], ["Zn", "1c", "2/3", "1/3", 0.9001], ["S", "1a", 0, 0, 0.0749], ["S", "1a", 0, 0, 0.2751], ["S", "1a", 0, 0, 0.4753], ["S", "1a", 0, 0, 0.7751], ["S", "1b", "1/3", "2/3", 0.1752], ["S", "1b", "1/3", "2/3", 0.5752], ["S", "1b", "1/3", "2/3", 0.8751], ["S", "1c", "2/3", "1/3", 0.3753], ["S", "1c", "2/3", "1/3", 0.6752], ["S", "1c", "2/3", "1/3", 0.975]], "relaxed_in": "r²SCAN", "starting_structure": "a calculated one from the Materials Project"}, "ground_state": {"method": "r²SCAN", "program": "dft", "energy_above_hull_meV_per_atom": 0, "magnetic_order": "none"}, "run_times": {"this_property": ["r²SCAN relaxation in a fixed cell for the elastic constants, 5 runs (20 atoms, 64 k-points): from 8 s (1 step) to 51 s (4 steps) on 16 vCPUs, summing to 2.7 min."]}}